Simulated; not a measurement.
{"material": "amorphous SiO₂/largely crystalline HfO₂ with an oxide layer of 50% Ag and 50% Dy", "family": "dipole layers between amorphous silica and largely crystalline hafnia", "design": {"dopant": "Ag", "codopant": "Dy", "share": 50}, "added_cations_1e14_per_cm2": {"Ag": 3.63, "Dy": 3.63}, "method": "Learned potentials made this structure. NEP89 quenched the two films, and PET-MAD relaxed them, and then, with every mass set to 25 u, melted the middle of the stack at 5000 K, held it at 3200 K for 4.5 ps, cooled it to 1400 K in 9 ps and then to 100 K, and relaxed it. r²SCAN in our DFT code at 500 eV (PAW, Γ point, dipole correction) then relaxed it for up to 12 steps, towards 0.12 eV/Å. Atoms tagged 0 stayed where the potentials put them, and those tagged 2 moved as one body. The undoped stacks' and crystalline oxides' values were calculated beforehand in our DFT code, with the same PAW files. A threshold shift is the vacuum step of a blank, which is the same stack with a layer of HfO₂, less this stack's. The learned potential is poor for open 4f shells, so it melted Y in place of Dy, and only the DFT relaxation tells the two apart. There Dy is trivalent, with its 4f electrons held in the core, so their levels are left out of the gap.", "check_against_measurements": "This method missed its check: for six elements, differences between mean shifts were 0.32 V off, where 0.25 was allowed and predicting no change gives 0.44. That supports a large change's direction, and not its size. The other quantities are unchecked. No measured shift was compared for Ag. Measured with Dy alone, in other stacks: about −0.25 V from a 1 nm cap, of which an unknown share reached the interface (Van Elshocht et al., Journal of Vacuum Science and Technology B 27, 209, 2009).", "limits": "There is no silicon channel, gate metal or fixed charge, and the layer was put at the interface by hand. The potentials have no explicit long-range electrostatics. PET-MAD's energies favour large dipoles more than r²SCAN's do, so it probably exaggerates differences between layers. The slab's free faces can set its gap. The melt's height is fixed by an assumed volume for each oxide, which the added thickness mostly repeats.", "note": "This is one small glass. Its step scatters from glass to glass by 0.6 to 1.2 V, depending on the layer, so only the mean of many is a prediction. A state's shares are as our DFT code divides it among the atoms, and another division would give other shares.", "caution": "Some of these results are doubtful; see the notes after them.", "zero_of_the_shifts": "The blank only adds HfO₂ to HfO₂, which should shift nothing, yet its vacuum step lies 0.26 ± 0.05 V from that of the stack with no layer, for an unknown cause. So the zero of these shifts is unsure by about that much, and those from the blank were mostly more negative than the measured ones.", "threshold_shift_of_all_cells_V": {"mean": -0.834, "standard_error": 0.084, "cells": 120, "mean_from_the_stack_with_no_layer": -0.566}, "r2SCAN": {"vacuum_step_hafnia_less_silica_eV": 0.132, "slab_gap_eV": 1.933, "highest_filled_state_shares": {"O": 0.39, "Si": 0.01, "Hf": 0.02, "Ag": 0.57, "Dy": 0.0}, "lowest_empty_state_shares": {"O": 0.49, "Si": 0.2, "Hf": 0.0, "Ag": 0.31, "Dy": 0.0}, "threshold_shift_V": -1.809, "largest_force_left_eV_per_angstrom": 0.188, "dopants": {"Ag": {"effective_coordination_number": 2.51, "oxygen_bond_angstrom": 2.231, "share_of_its_oxygens_on_Si": 0.8, "share_of_its_oxygens_on_Hf": 0.3}, "Dy": {"effective_coordination_number": 5.04, "oxygen_bond_angstrom": 2.232, "share_of_its_oxygens_on_Si": 0.68, "share_of_its_oxygens_on_Hf": 0.47}}, "Si_O_Si_bridges": 38, "oxygens_on_one_Si": 19, "O_O_bonds": 0}, "structure_from_the_learned_potentials": {"cell_angstrom": [10.5, 10.5, 29.0], "elements": "O O O O Si O O Si Si Si O O Si O O O O Si Si O O O O O Si Si O Si O O O O O Si Si Si O Si Si Si Si O O O O O O Si O O O O O O O O O O Si Si Si O O Si O O Si O O O Si O O O Hf O O Hf O O O Hf O O Hf O Hf Hf O O O O Hf Hf Hf O O O Hf Hf O O O O O O O Hf Hf Hf Hf O O Hf Hf O O O O Hf O O Hf Hf O Hf O Hf O O O Hf O O O O O O Hf O O O O O Ag O Dy O O O O O O Ag O Dy Dy Ag Ag Dy", "tags": "0100101111100111011011101001101010000000011100100110101000010000011011102121121212222122211211122112222222111111122211111211211212121212222212111111111111111111", "positions_angstrom": [[6.782, 2.084, 7.497], [2.198, 5.786, 16.079], [2.41, 1.189, 8.294], [6.141, 0.869, 5.257], [0.053, 4.648, 12.531], [6.708, 7.78, 6.526], [1.266, 7.754, 14.883], [10.449, 2.145, 10.878], [10.078, 4.901, 9.751], [5.852, 9.582, 15.052], [0.868, 0.984, 14.671], [4.824, 8.987, 5.378], [7.979, 6.825, 6.944], [3.559, 1.06, 14.017], [4.727, 5.956, 10.062], [0.489, 5.335, 11.056], [10.348, 5.186, 8.179], [2.383, 0.545, 9.762], [8.382, 7.22, 9.816], [9.706, 1.882, 7.9], [3.8, 0.696, 10.434], [6.87, 3.599, 13.253], [8.642, 5.67, 10.057], [5.014, 4.557, 7.694], [3.804, 2.996, 16.658], [10.426, 5.354, 6.564], [1.465, 5.712, 6.112], [2.439, 1.017, 15.088], [2.098, 9.414, 9.415], [2.702, 5.34, 8.39], [10.001, 3.324, 9.867], [10.083, 3.88, 6.007], [0.108, 2.988, 12.283], [9.359, 0.531, 8.734], [7.016, 2.098, 5.884], [4.957, 0.007, 5.986], [5.346, 5.989, 5.436], [6.513, 0.741, 8.354], [1.21, 9.049, 8.018], [5.143, 7.518, 6.045], [9.977, 2.309, 6.353], [8.144, 8.32, 10.824], [1.344, 1.35, 10.678], [2.392, 2.46, 16.006], [9.336, 6.486, 6.068], [7.905, 10.429, 8.373], [6.067, 1.369, 9.758], [2.366, 6.455, 7.263], [0.948, 1.643, 6.018], [6.581, 10.353, 13.821], [9.101, 8.48, 14.693], [7.331, 5.355, 7.133], [9.028, 5.061, 12.811], [8.602, 1.874, 5.544], [4.055, 3.355, 9.648], [1.222, 7.476, 7.808], [6.362, 3.542, 5.484], [3.753, 7.246, 6.909], [2.174, 0.802, 6.698], [0.897, 6.175, 15.167], [5.979, 4.816, 6.414], [10.334, 9.829, 8.293], [5.356, 10.391, 7.583], [4.13, 4.898, 9.011], [1.809, 9.721, 6.67], [0.933, 5.211, 13.781], [4.736, 2.063, 10.437], [3.577, 0.885, 5.878], [9.428, 0.953, 10.329], [4.995, 2.514, 11.906], [8.041, 4.404, 13.973], [8.545, 7.534, 8.264], [7.637, 5.52, 21.916], [9.509, 4.21, 19.887], [2.385, 6.639, 22.213], [2.283, 9.38, 19.836], [8.918, 3.466, 14.946], [9.387, 1.387, 22.214], [5.637, 0.345, 16.112], [7.635, 8.046, 21.724], [8.294, 7.191, 17.788], [4.135, 4.055, 23.313], [4.127, 2.798, 21.73], [5.886, 8.011, 23.676], [2.385, 1.39, 22.214], [8.013, 4.428, 17.919], [5.888, 6.637, 22.208], [4.135, 9.304, 23.311], [2.388, 5.205, 23.743], [7.6, 1.785, 18.178], [9.39, 9.353, 19.87], [0.632, 8.045, 21.727], [7.756, 8.072, 19.556], [2.327, 0.29, 18.417], [4.222, 3.113, 19.659], [5.889, 5.203, 23.736], [0.634, 2.796, 21.732], [7.325, 9.75, 18.531], [5.898, 0.584, 18.086], [5.887, 1.388, 22.213], [9.386, 2.76, 23.684], [2.383, 8.012, 23.682], [5.886, 10.452, 23.739], [2.387, 10.454, 23.74], [4.135, 0.273, 21.92], [7.635, 2.796, 21.728], [4.511, 8.828, 14.559], [9.572, 5.575, 18.298], [7.654, 3.243, 19.575], [0.684, 3.03, 19.631], [4.024, 8.127, 19.598], [4.072, 1.842, 17.864], [6.594, 8.415, 15.897], [0.636, 9.301, 23.311], [7.636, 9.3, 23.309], [9.387, 10.45, 23.741], [2.403, 4.185, 19.793], [9.346, 0.642, 16.5], [5.888, 7.36, 19.978], [9.229, 0.396, 18.492], [9.391, 6.813, 20.058], [7.637, 0.271, 21.922], [2.331, 5.611, 18.24], [8.117, 7.193, 15.736], [9.385, 8.009, 23.679], [0.596, 8.256, 19.613], [7.361, 5.69, 14.722], [7.638, 4.054, 23.309], [5.692, 1.555, 20.006], [9.385, 5.203, 23.738], [0.719, 6.887, 18.163], [0.637, 4.052, 23.316], [0.646, 1.618, 18.156], [5.885, 2.763, 23.681], [4.325, 9.814, 18.514], [0.637, 0.269, 21.921], [0.638, 5.518, 21.922], [2.385, 2.762, 23.686], [9.388, 6.637, 22.209], [4.127, 8.048, 21.726], [9.402, 1.676, 20.079], [4.135, 5.522, 21.921], [2.43, 1.606, 20.028], [0.562, 9.602, 17.969], [8.066, 9.094, 12.818], [2.485, 10.278, 16.248], [10.408, 2.532, 16.082], [4.896, 3.145, 15.53], [9.969, 6.018, 15.957], [3.795, 4.237, 17.688], [2.416, 6.836, 20.078], [3.691, 7.146, 17.881], [5.868, 4.159, 19.733], [3.637, 7.823, 10.058], [0.629, 4.241, 17.856], [5.587, 1.848, 13.844], [0.129, 9.622, 15.63], [5.808, 4.806, 11.712], [6.531, 4.08, 16.512], [3.222, 7.987, 15.895]]}, "structure_after_r2SCAN": {"cell_angstrom": [10.5, 10.5, 29.0], "elements": "O O O O Si O O Si Si Si O O Si O O O O Si Si O O O O O Si Si O Si O O O O O Si Si Si O Si Si Si Si O O O O O O Si O O O O O O O O O O Si Si Si O O Si O O Si O O O Si O O O Hf O O Hf O O O Hf O O Hf O Hf Hf O O O O Hf Hf Hf O O O Hf Hf O O O O O O O Hf Hf Hf Hf O O Hf Hf O O O O Hf O O Hf Hf O Hf O Hf O O O Hf O O O O O O Hf O O O O O Ag O Dy O O O O O O Ag O Dy Dy Ag Ag Dy", "tags": "0100101111100111011011101001101010000000011100100110101000010000011011102121121212222122211211122112222222111111122211111211211212121212222212111111111111111111", "positions_angstrom": [[6.782, 2.084, 7.497], [2.276, 5.594, 15.974], [2.41, 1.189, 8.294], [6.141, 0.869, 5.257], [0.108, 4.589, 12.469], [6.708, 7.78, 6.526], [1.37, 7.592, 14.797], [10.42, 2.127, 10.845], [10.041, 4.891, 9.74], [5.905, 9.369, 14.859], [0.931, 0.776, 14.5], [4.824, 8.987, 5.378], [7.979, 6.825, 6.944], [3.638, 0.852, 13.862], [4.777, 5.946, 10.033], [0.508, 5.297, 10.996], [10.348, 5.186, 8.179], [2.38, 0.524, 9.749], [8.093, 7.144, 9.758], [9.706, 1.882, 7.9], [3.794, 0.683, 10.421], [7.027, 3.36, 13.102], [8.622, 5.683, 10.054], [5.014, 4.557, 7.694], [3.86, 2.761, 16.516], [10.426, 5.354, 6.564], [1.465, 5.712, 6.112], [2.503, 0.808, 14.918], [2.113, 9.404, 9.396], [2.702, 5.34, 8.39], [9.897, 3.315, 9.872], [10.083, 3.88, 6.007], [0.151, 2.936, 12.24], [9.359, 0.531, 8.734], [7.016, 2.098, 5.884], [4.957, 0.007, 5.986], [5.346, 5.989, 5.436], [6.513, 0.741, 8.354], [1.21, 9.049, 8.018], [5.143, 7.518, 6.045], [9.977, 2.309, 6.353], [7.334, 8.109, 10.665], [1.31, 1.337, 10.607], [2.45, 2.249, 15.841], [9.336, 6.486, 6.068], [7.905, 10.429, 8.373], [6.049, 1.378, 9.749], [2.366, 6.455, 7.263], [0.948, 1.643, 6.018], [6.606, 10.122, 13.61], [9.184, 8.253, 14.509], [7.331, 5.355, 7.133], [9.084, 4.992, 12.761], [8.602, 1.874, 5.544], [4.034, 3.349, 9.625], [1.222, 7.476, 7.808], [6.362, 3.542, 5.484], [3.753, 7.246, 6.909], [2.174, 0.802, 6.698], [0.989, 6.021, 15.076], [5.979, 4.816, 6.414], [10.334, 9.829, 8.293], [5.356, 10.391, 7.583], [4.13, 4.898, 9.011], [1.809, 9.721, 6.67], [1.044, 5.114, 13.67], [4.71, 2.067, 10.43], [3.577, 0.885, 5.878], [9.399, 0.926, 10.326], [4.936, 2.512, 11.903], [8.124, 4.217, 13.875], [8.545, 7.534, 8.264], [7.697, 5.278, 21.766], [9.576, 3.976, 19.747], [2.445, 6.397, 22.062], [2.348, 9.146, 19.682], [9.045, 3.314, 14.829], [9.447, 1.145, 22.064], [5.717, 0.139, 15.927], [7.695, 7.804, 21.574], [8.348, 6.963, 17.63], [4.195, 3.813, 23.162], [4.187, 2.557, 21.579], [5.946, 7.77, 23.525], [2.445, 1.148, 22.064], [8.062, 4.199, 17.789], [5.947, 6.396, 22.057], [4.195, 9.062, 23.16], [2.448, 4.963, 23.592], [7.659, 1.539, 18.038], [9.452, 9.12, 19.708], [0.692, 7.803, 21.576], [7.814, 7.837, 19.405], [2.388, 0.053, 18.272], [4.278, 2.864, 19.518], [5.949, 4.961, 23.586], [0.694, 2.554, 21.581], [7.368, 9.506, 18.378], [5.959, 0.341, 17.918], [5.946, 1.146, 22.062], [9.446, 2.518, 23.534], [2.443, 7.77, 23.532], [5.946, 10.21, 23.589], [2.447, 10.212, 23.59], [4.195, 0.031, 21.77], [7.695, 2.554, 21.578], [4.552, 8.603, 14.412], [9.631, 5.338, 18.16], [7.718, 3.001, 19.435], [0.748, 2.794, 19.487], [4.094, 7.89, 19.451], [4.119, 1.59, 17.696], [6.674, 8.215, 15.702], [0.695, 9.059, 23.161], [7.696, 9.058, 23.159], [9.446, 10.208, 23.591], [2.459, 3.949, 19.663], [9.412, 0.447, 16.353], [5.953, 7.131, 19.839], [9.279, 0.164, 18.345], [9.443, 6.58, 19.906], [7.696, 0.029, 21.772], [2.402, 5.378, 18.116], [8.187, 6.983, 15.59], [9.445, 7.767, 23.528], [0.659, 8.02, 19.466], [7.378, 5.456, 14.644], [7.697, 3.812, 23.159], [5.727, 1.291, 19.839], [9.445, 4.961, 23.588], [0.783, 6.637, 18.038], [0.696, 3.81, 23.165], [0.71, 1.378, 18.013], [5.945, 2.521, 23.53], [4.381, 9.55, 18.309], [0.696, 0.027, 21.771], [0.698, 5.276, 21.772], [2.444, 2.521, 23.536], [9.448, 6.395, 22.059], [4.187, 7.806, 21.576], [9.462, 1.44, 19.925], [4.195, 5.28, 21.771], [2.498, 1.366, 19.873], [0.629, 9.352, 17.797], [8.064, 8.573, 12.672], [2.545, 10.086, 16.087], [10.505, 2.317, 15.96], [4.957, 2.934, 15.389], [10.046, 5.844, 15.82], [3.847, 3.988, 17.554], [2.484, 6.606, 19.933], [3.798, 6.872, 17.761], [5.926, 3.9, 19.613], [3.849, 7.91, 10.118], [0.688, 3.997, 17.703], [5.685, 1.64, 13.734], [0.19, 9.435, 15.476], [5.862, 4.727, 11.728], [6.558, 3.861, 16.413], [3.302, 7.829, 15.834]]}, "notes_on_the_results": {"known_limit": "Where our DFT code holds a lanthanide's 4f shell in the core, it uses pslibrary's PAW files with an added f projector. That projector was set by agreement with VASP, so a repeat in VASP isn't wholly independent. "}, "run_times": ["melt and quench of 2 cells with the learned potential PET-MAD, 64 runs (160 atoms): 2,062 to 4,887 s each on 4 vCPUs (AMD EPYC, Intel Xeon).", "r²SCAN relaxation in our DFT code, 120 runs (160 atoms): 135 to 909 s each on 16 vCPUs (AMD EPYC, Intel Xeon).", "HSE06 single point in our DFT code, 3 runs (160 atoms): 547 to 818 s each on 16 vCPUs (AMD EPYC)."]}